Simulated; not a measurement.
{"formula": "Ba6IrIn", "space_group": "C2/m", "property": "one free layer's structure and bands, and the energy to peel it off the crystal", "method": {"name": "r²SCAN+rVV10", "program": "dft", "known_error": "In our tests its exfoliation energies lay within the wide scatter of measurements for three crystals and 35% under the one measurement for a fourth, and of gapless layers only graphene has been compared, whose work function it put 0.3 eV too low."}, "notes": ["Energies are for each Å² that the layer has in the crystal.", "The layer's values leave out spin–orbit coupling.", "The crystal's spins or orbitals distort it. The bulk structure given here averages that out, but the layer keeps it, and its strain and contacts are counted from the distorted crystal.", "The layer was relaxed with about 14 Å of vacuum between its images, keeping its symmetry, and wasn't tested for distortions or unstable vibrations.", "The space group and the ground state are the bulk crystal's, as are the sizes of the errors in the later notes, though their warnings about the method hold for the layer too.", "The remaining notes are on the crystal's structure and ground state.", "r²SCAN+rVV10 can give a metal moments that are too large, or that the real one lacks, and can choose the wrong order."], "caution": "Some of these results are doubtful; see the notes after them.", "values": {"exfoliation_energy_meV_per_Å2": null, "layer_band_gap_eV": null, "layer_spacing_in_the_crystal_Å": 6.48, "shortest_contact_between_layers_Å": 4.26}, "structure": {"free_layer": {"layer_group_in_its_standard_setting": "p112/m", "cell": {"a": 6.871, "b": 9.136, "gamma": 110.23}, "columns": ["element", "x", "y", "height_Å"], "atoms": [["Ba", 0.3048, 0.1773, -2.127], ["Ba", 0.6952, 0.8227, -2.127], ["Ba", 0.1354, 0.7226, 0.0], ["Ba", 0.8646, 0.2774, 0.0], ["Ba", 0.3048, 0.1773, 2.127], ["Ba", 0.6952, 0.8227, 2.127], ["Ir", 0.0, 0.0, 0.0], ["In", 0.5, 0.5, 0.0]], "relaxed_in": "r²SCAN+rVV10"}, "bulk_crystal": {"cell": {"a": 8.541, "b": 12.971, "c": 7.747, "beta": 105.15}, "sites": [["Ba", "4i", 0.2694, 0, 0.8105], ["Ba", "8j", 0.1772, 0.1617, 0.2542], ["Ir", "2a", 0, 0, 0], ["In", "2d", 0, 0.5, 0.5]], "relaxed_in": "r²SCAN+rVV10", "starting_structure": "a calculated one from the Alexandria database"}}, "ground_state": {"method": "r²SCAN+rVV10", "program": "dft", "energy_above_hull_meV_per_atom": 86, "magnetic_order": "antiferromagnetic"}, "notes_on_the_results": {"notes": ["Those differ slightly, which adds to the error of any difference between the runs, and can by itself fail a check.", "As the free layer relaxes it breaks or forms bonds (Ba–In goes from 5.19 to 4.13 Å), so it's no longer the crystal's layer. The state of the free layer is in doubt, since its cell was still changing at our limit on its steps. So the relaxed layer's figures are unreliable, and none is given as a value. Its structure is given as its runs left it.", "The crystal's moments died in the free layer, and its values are without them. But its runs passed through a lower state on the way, so it may well be magnetic, and no order is given.", "The shortest contact between the crystal's layers is Ba–Ba, which may be partly a chemical bond, unlike those in the van der Waals crystals of our tests.", "The remaining notes are on the crystal's structure and ground state.", "In its magnetic order, a distortion strains the crystal by up to 1.3% and shifts atoms by up to 0.07 Å, which is averaged out in the structure that is given."]}, "run_times": {"this_property": ["r²SCAN+rVV10 single point, 9 runs (16 atoms, 280 k-points, spin-polarised): 4.1 to 27 min each on 16 vCPUs, summing to 2.0 h.", "r²SCAN+rVV10 single point, 5 runs (cell with vacuum): from 24 s (8 atoms, 48 k-points) to 21 min (16 atoms, 28 k-points, spin-polarised) on 16 vCPUs, summing to 55 min.", "r²SCAN+rVV10 relaxation in a fixed cell, 12 runs (16 atoms, 28 k-points, cell with vacuum): from 3.0 min (5 steps) to 5.7 min (6 steps) on 16 vCPUs (Intel Xeon), summing to 54 min.", "r²SCAN+rVV10 single point with band energies (8 atoms, 48 k-points, bands at 108 k-points, cell with vacuum): 53 s on 16 vCPUs (Intel Xeon).", "Together these used 61 vCPU-hours."]}}